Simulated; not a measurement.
{"formula": "Sn3N4", "space_group": "Fd-3m", "property": "relaxed structure and ground state", "method": {"name": "PBEsol", "program": "VASP 6.6.1", "in_general": "The crystal is relaxed with density functional theory in VASP, a plane-wave PAW code, using PBEsol, a GGA functional, with spin. DFT starts from a learned potential's guess (PET-MAD or PET-OMat) where that lies near the starting structure, and from the starting structure too where the guess goes far. A few collinear magnetic orders are tried wherever a moment survives, and the relaxation keeps the starting symmetry unless such an order lowers it. All this is at 0 K, for perfectly ordered crystals, without zero-point energy, spin–orbit coupling, a Hubbard U or long-range dispersion forces. VASP gives the energies, forces and stresses, and our own optimiser moves the atoms and the cell, with the stress corrected for the finite cutoff."}, "structure": {"origin_choice": 2, "cell": {"a": 9.038}, "sites": [["Sn", "8a", 0.125, 0.125, 0.125], ["Sn", "16d", 0.5, 0.5, 0.5], ["N", "32e", 0.259, 0.259, 0.259]], "relaxed_in": "PBEsol", "starting_structure": "a calculated one from the Materials Project", "before_relaxation": {"space_group": "Fd-3m", "origin_choice": 2, "cell": {"a": 9.048}, "sites": [["Sn", "8a", 0.125, 0.125, 0.125], ["Sn", "16d", 0.5, 0.5, 0.5], ["N", "32e", 0.259, 0.259, 0.259]]}}, "values": {"volume_Å3_per_atom": 13.18, "density_g_per_cm3": 7.42, "formation_energy_eV_per_atom": 0.074, "band_gap_eV": 0.49, "least_direct_gap_eV": 0.49, "magnetic_order": "none"}, "notes_on_the_results": {"notes": ["Relaxed Sn₃N₄: space group Fd-3m, 14 atoms in the primitive cell, 13.18 Å³ per atom, 7.42 g/cm³", "Neighbours: Sn1 has 4 N at 2.10 Å [SnN₄ tetrahedron]. Sn2 has 6 N at 2.18 Å [SnN₆ octahedron, angles 86 to 94°]. N has 4 Sn (1 at 2.10 and 3 at 2.18 Å). The shortest Sn–Sn distance is 3.20 Å.", "Formation energy: 0.074 eV per atom, from white Sn (space group I4_1/amd; PBEsol puts this form 30 meV per atom lower than grey Sn) and N₂ molecules.", "Magnetism: no moments survive from a start with parallel spins.", "Band gap (PBEsol): 0.49 eV, direct, at Γ."]}, "run_times": {"this_calculation": ["VASP, PBEsol single point, 2 runs (14 atoms): 35 s (5×5×5 k-mesh) and 44 s (3×3×3 k-mesh, spin-polarised, light settings) on 16 vCPUs.", "The learned potential PET-OMat, finite-difference Hessian to precondition DFT's relaxation (14 atoms): 13 s on 4 vCPUs (AMD EPYC).", "VASP, PBEsol relaxation (14 atoms, 4×4×4 k-mesh, 3 steps): 72 s on 16 vCPUs (AMD EPYC).", "VASP, PBEsol single point with band energies (14 atoms, 5×5×5 k-mesh, bands at 49 k-points): 79 s on 16 vCPUs (AMD EPYC).", "Together these used 62 vCPU-minutes."]}}